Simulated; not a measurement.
{"formula": "Sc3Fe4Ge4", "space_group": "Immm", "property": "relaxed structure and formation energy", "method": {"name": "r²SCAN", "program": "dft", "known_error": "On magnetic metals in our tests, it missed measured formation enthalpies by 0.08 eV per atom and volumes by 2% on average. Its competing phases and elements may have used any of our builds. Put on one zero, their energies agreed within 0.13 meV per atom in nine of ten, but about one magnetic run in fifty ended in another state."}, "notes": ["A learned potential took the relaxation's first steps, and DFT finished it. No distortion of lower symmetry was looked for, except any that an order of spins or orbitals brings, so the crystal may be unstable against one.", "The hull is built from a list of measured and predicted phases of these elements, in the same method. Most of those were relaxed by a learned potential and then loosely by DFT, which in a few left the potential's cell as it was.", "In our tests the cohesive energies of 22 transition metals missed by 0.4 eV per atom on average, and a compound carries its elements' errors in proportion.", "The states at the Fermi level are averaged over about 0.1 eV.", "A label such as Sc1 counts that element's sites, in the structure's order.", "The formation energy is relative to hcp Sc (ferromagnetic in r²SCAN, unlike the real metal; the moments lower that metal by about 40 meV per Sc atom), ferromagnetic bcc Fe and diamond Ge.", "Our list of phases has no other structure of this formula, so none was compared.", "r²SCAN puts the magnetic metals Cr, Fe and Co too low in energy beside many of their compounds, so one that has been made can seem unstable, most of all where that element is among its competing phases. In our tests, the formation energies of CoSb, Co₂P, Zr₂Co, HfCo₂, FeGe, FeSi and Cr₃Si lay about 0.1 to 0.2 eV per atom above measured ones, but those of Pt's alloys with Cr or Fe (CrPt₃, FePt, FePt₃ and Fe₃Pt) lay about as far below.", "r²SCAN can give a metal moments that are too large, or that the real one lacks, and can choose the wrong order."], "caution": "Some of these results are doubtful; see the notes after them.", "values": {"formation_energy_eV_per_atom": -0.492, "energy_above_hull_meV_per_atom": 27, "cohesive_energy_eV_per_atom": 4.7, "band_gap_eV": 0.0, "states_at_fermi_level_per_eV_per_atom": 0.67, "unenhanced_sommerfeld_coefficient_mJ_per_K2_per_mol_of_atoms": 1.57, "density_g_per_cm3": 6.16, "volume_Å3_per_atom": 15.89, "magnetic_order": "antiferromagnetic", "kind_of_order_is_decided_in_this_method": true, "net_moment_μB_per_formula_unit": 0.0, "dimensions_of_bonding": 3, "is_polar": false, "nearest_neighbours_Å": {"Fe–Fe": 2.42, "Fe–Ge": 2.43, "Sc–Ge": 2.8}, "neighbours": {"Sc1": "6 Ge (4 at 2.86 and 2 at 2.91 Å) and 8 Fe at 3.27 Å", "Sc2": "6 Ge (2 at 2.80 and 4 at 2.90 Å), 6 Fe (2 at 2.84 and 4 at 3.02 Å) and 1 Sc at 3.23 Å", "Fe": "3 Fe (1 at 2.42 and 2 at 2.93 Å), 4 Ge (3 at 2.43 and 1 at 2.50 Å) and 5 Sc (1 at 2.84, 2 at 3.02 and 2 at 3.27 Å)", "Ge1": "2 Fe at 2.43 Å, 1 Ge at 2.64 Å and 6 Sc (2 at 2.86 and 4 at 2.90 Å)", "Ge2": "6 Fe (4 at 2.43 and 2 at 2.50 Å) and 3 Sc (2 at 2.80 and 1 at 2.91 Å)"}, "lowest_mixture_of_other_formulas": [{"formula": "ScGe", "space_group": "Cmcm", "share_of_atoms": 0.545, "formation_energy_eV_per_atom": -0.895, "structure_is_from": "the Materials Project"}, {"formula": "Fe3Ge", "space_group": "Pm-3m", "share_of_atoms": 0.303, "formation_energy_eV_per_atom": -0.075, "structure_is_from": "the Materials Project"}, {"formula": "Fe9Ge", "space_group": "C2/m", "share_of_atoms": 0.151, "formation_energy_eV_per_atom": -0.05, "structure_is_by_analogy": true}], "energy_above_that_mixture_meV_per_atom": 27}, "structure": {"cell": {"a": 4.028, "b": 6.714, "c": 12.929}, "sites": [["Sc", "2a", 0, 0, 0], ["Sc", "4j", 0.5, 0, 0.375], ["Fe", "8l", 0, 0.3198, 0.6764], ["Ge", "4h", 0, 0.1966, 0.5], ["Ge", "4i", 0, 0, 0.2249]], "relaxed_in": "r²SCAN", "before_relaxation": {"source": "a calculated one, made by putting other elements into a structure from the Materials Project or the Crystallography Open Database and relaxing it with the learned potential PET-OMat", "space_group": "Immm", "cell": {"a": 3.987, "b": 6.711, "c": 12.887}, "sites": [["Sc", "2a", 0, 0, 0], ["Sc", "4j", 0.5, 0, 0.376], ["Fe", "8l", 0, 0.3147, 0.6795], ["Ge", "4h", 0, 0.1994, 0.5], ["Ge", "4i", 0, 0, 0.2223]]}}, "notes_on_the_results": {"notes": ["The relaxed crystal is itself among the listed phases, one built by analogy with a form of Sc₃Ni₄Ge₄.", "In its magnetic order, a distortion shifts atoms by up to 0.01 Å, which is averaged out in the structure that is given."]}, "run_times": {"relaxation_and_ground_state": ["r²SCAN single point, 5 runs (11 atoms): from 16 s (48 k-points, spin-polarised) to 58 s (240 k-points, spin-polarised, light settings) on 4 vCPUs, summing to 2.6 min.", "r²SCAN single point, 20 runs (spin-polarised): from 9 s (11 atoms, 300 k-points, light settings) to 51 s (22 atoms, 256 k-points) on 16 vCPUs (AMD EPYC), summing to 8.0 min.", "r²SCAN relaxation, 4 runs (spin-polarised): from 28 s (11 atoms, 240 k-points, 7 steps) to 70 s (22 atoms, 5×5×5 k-mesh, 7 steps) on 16 vCPUs (AMD EPYC), summing to 2.8 min.", "r²SCAN single point with band energies (22 atoms, 256 k-points, bands at 192 k-points, spin-polarised): 1.7 min on 16 vCPUs (AMD EPYC).", "Together these used 3.5 vCPU-hours."]}}